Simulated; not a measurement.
{"material": "amorphous SiO₂/largely crystalline HfO₂ with an oxide layer of 75% Ac and 25% Y", "family": "dipole layers between amorphous silica and largely crystalline hafnia", "design": {"dopant": "Y", "codopant": "Ac", "share": 75}, "added_cations_1e14_per_cm2": {"Ac": 5.44, "Y": 1.81}, "method": "Learned potentials made this structure. NEP89 quenched the two films, and PET-MAD relaxed them, and then, with every mass set to 25 u, melted the middle of the stack at 5000 K, held it at 3200 K for 4.5 ps, cooled it to 1400 K in 9 ps and then to 100 K, and relaxed it. r²SCAN at 500 eV (PAW, Γ point, dipole correction) then relaxed it for up to 12 steps, towards 0.12 eV/Å. Atoms tagged 0 stayed where the potentials put them, and those tagged 2 moved as one body. The undoped stacks' and crystalline oxides' values were calculated beforehand in the DFT code, with the same PAW files. A threshold shift is the vacuum step of a blank, which is the same stack with a layer of HfO₂, less this stack's.", "check_against_measurements": "This method missed its check: for six elements, differences between mean shifts were 0.32 V off, where 0.25 was allowed and predicting no change gives 0.44. That supports a large change's direction, and not its size. The other quantities are unchecked. No measured shift was compared for Ac. Measured with Y alone, in other stacks: −0.14 V for 0.1 nm of its oxide, and −0.22 V for 0.7 nm (Zheng et al., IEEE Transactions on Electron Devices, 2022).", "limits": "There is no silicon channel, gate metal or fixed charge, and the layer was put at the interface by hand. The potentials have no explicit long-range electrostatics. PET-MAD's energies favour large dipoles more than r²SCAN's do, so it probably exaggerates differences between layers. The slab's free faces can set its gap. The melt's height is fixed by an assumed volume for each oxide, which the added thickness mostly repeats.", "note": "This is one small glass. Its step scatters from glass to glass by 0.6 to 1.2 V, depending on the layer, so only the mean of many is a prediction. A state's shares are as the DFT code divides it among the atoms, and another division would give other shares.", "zero_of_the_shifts": "The blank only adds HfO₂ to HfO₂, which should shift nothing, yet its vacuum step lies 0.26 ± 0.05 V from that of the stack with no layer, for an unknown cause. So the zero of these shifts is unsure by about that much, and those from the blank were mostly more negative than the measured ones.", "threshold_shift_of_all_cells_V": {"mean": -0.555, "standard_error": 0.07, "cells": 128, "mean_from_the_stack_with_no_layer": -0.291}, "r2SCAN": {"vacuum_step_hafnia_less_silica_eV": -0.885, "slab_gap_eV": 3.727, "highest_filled_state_shares": {"O": 0.94, "Si": 0.0, "Hf": 0.03, "Ac": 0.02, "Y": 0.0}, "lowest_empty_state_shares": {"O": 0.45, "Si": 0.0, "Hf": 0.55, "Ac": 0.0, "Y": 0.0}, "threshold_shift_V": -0.969, "largest_force_left_eV_per_angstrom": 0.086, "dopants": {"Ac": {"effective_coordination_number": 5.84, "oxygen_bond_angstrom": 2.562, "share_of_its_oxygens_on_Si": 0.47, "share_of_its_oxygens_on_Hf": 0.53}, "Y": {"effective_coordination_number": 5.34, "oxygen_bond_angstrom": 2.268, "share_of_its_oxygens_on_Si": 0.36, "share_of_its_oxygens_on_Hf": 0.45}}, "Si_O_Si_bridges": 43, "oxygens_on_one_Si": 10, "O_O_bonds": 0}, "structure_from_the_learned_potentials": {"cell_angstrom": [10.5, 10.5, 30.0], "elements": "O O O O O O O O O O Si O O Si O Si O Si Si Si O O Si O Si Si O O O O O O O O O Si Si Si Si O O O O Si Si Si Si O O O O O O Si O Si Si Si O Si Si O O O Si O O O O O O O Hf O O Hf O O O Hf Hf O Hf O Hf Hf Hf Hf O Hf O O Hf O O O Hf Hf Hf O O O O O O O O O O O O Hf Hf O Hf Hf O O O Hf O O Hf O O O O O Hf O O O O O O Hf O O Hf O O O O Hf O O O O O Ac O Ac Ac O O Y Ac O Y O O Ac O Ac", "tags": "00000010100110011001011100111000000101111111001101010010101110101011111111121122221111221121212211222221111222121122121111112121212212212211222211111111111111111111", "positions_angstrom": [[5.554, 1.892, 6.39], [6.562, 4.452, 5.882], [10.26, 9.547, 7.827], [0.335, 1.472, 8.946], [4.855, 10.169, 7.754], [3.696, 0.195, 5.414], [9.388, 2.365, 11.772], [0.95, 10.071, 5.5], [2.166, 9.094, 12.652], [6.982, 8.707, 7.855], [5.445, 3.518, 6.684], [4.997, 5.066, 15.583], [4.654, 1.973, 13.201], [2.313, 3.588, 6.318], [0.058, 5.784, 8.093], [3.654, 6.66, 9.654], [3.191, 0.411, 15.94], [0.138, 5.9, 6.478], [1.889, 1.726, 8.55], [1.047, 3.397, 14.704], [4.656, 7.613, 8.659], [2.052, 6.916, 9.53], [7.441, 0.243, 14.888], [7.948, 3.649, 9.776], [2.177, 0.62, 5.874], [10.296, 10.442, 9.156], [7.353, 3.788, 12.298], [8.654, 10.152, 15.755], [8.015, 9.496, 11.764], [8.821, 9.131, 5.797], [3.919, 3.954, 6.226], [5.776, 3.847, 8.274], [0.394, 7.495, 6.129], [2.238, 0.575, 7.482], [6.264, 9.827, 5.614], [7.573, 8.522, 12.959], [7.304, 8.705, 6.242], [3.173, 2.41, 12.793], [0.675, 5.903, 9.628], [10.145, 6.258, 10.798], [8.72, 10.497, 9.543], [6.363, 5.643, 10.31], [10.402, 0.115, 12.815], [2.756, 3.818, 10.182], [7.601, 5.665, 6.324], [6.919, 4.729, 9.078], [7.454, 10.375, 10.53], [6.717, 7.295, 12.32], [7.612, 5.646, 7.946], [3.076, 3.698, 11.793], [9.173, 5.46, 5.878], [7.069, 1.399, 10.948], [2.057, 3.175, 7.865], [10.387, 9.056, 6.285], [0.779, 9.996, 10.434], [5.102, 0.3, 6.27], [5.666, 6.218, 11.661], [5.566, 8.991, 8.62], [3.742, 4.998, 9.562], [1.285, 10.251, 11.996], [7.892, 2.792, 11.163], [7.103, 7.134, 5.787], [6.738, 9.497, 13.986], [1.957, 2.213, 5.451], [9.598, 1.472, 13.132], [1.336, 4.87, 5.968], [6.086, 9.613, 10.039], [5.211, 5.261, 12.859], [2.843, 2.186, 9.816], [1.267, 4.421, 10.063], [2.258, 1.121, 12.326], [4.266, 6.972, 11.172], [6.421, 2.784, 19.661], [9.893, 8.595, 17.903], [2.137, 8.057, 18.646], [1.199, 7.213, 23.054], [4.067, 9.807, 20.092], [10.031, 3.713, 20.021], [8.198, 5.848, 24.53], [9.949, 4.548, 24.159], [4.701, 1.964, 23.057], [4.701, 5.845, 24.526], [10.021, 5.605, 20.432], [8.035, 1.919, 20.86], [5.41, 6.984, 16.401], [1.125, 7.105, 17.145], [6.447, 9.797, 24.156], [6.452, 4.552, 24.157], [5.5, 4.384, 20.496], [6.895, 9.952, 20.604], [6.447, 8.325, 22.764], [5.505, 2.758, 17.918], [1.198, 1.963, 23.058], [0.947, 10.442, 19.653], [1.198, 8.653, 24.579], [8.197, 0.595, 24.533], [9.12, 8.134, 15.935], [10.482, 8.73, 19.773], [9.947, 9.799, 24.157], [2.95, 3.074, 22.772], [9.949, 3.075, 22.771], [8.196, 8.654, 24.576], [4.702, 3.405, 24.583], [4.425, 2.227, 20.87], [1.32, 2.043, 21.003], [4.491, 6.658, 20.875], [0.814, 7.191, 20.914], [4.695, 0.595, 24.529], [9.949, 8.324, 22.767], [2.949, 8.326, 22.767], [2.966, 1.48, 18.408], [8.198, 7.213, 23.052], [3.627, 4.534, 21.024], [4.77, 8.731, 17.434], [4.698, 7.213, 23.052], [2.95, 4.548, 24.159], [2.621, 4.638, 19.477], [1.2, 5.844, 24.527], [7.317, 7.35, 16.339], [6.478, 6.12, 20.03], [8.818, 9.701, 20.371], [8.072, 4.274, 14.971], [4.095, 8.023, 19.223], [9.986, 6.329, 16.036], [8.2, 3.406, 24.583], [8.333, 6.687, 20.787], [9.946, 5.796, 22.571], [6.368, 0.682, 19.216], [8.199, 1.962, 23.059], [6.274, 8.23, 19.866], [1.198, 3.402, 24.586], [2.941, 0.547, 22.572], [9.775, 1.766, 18.17], [2.949, 5.798, 22.572], [9.944, 0.546, 22.573], [2.87, 0.9, 20.293], [4.698, 8.653, 24.58], [6.446, 0.547, 22.572], [9.958, 1.728, 20.11], [0.807, 8.628, 15.837], [1.196, 0.594, 24.531], [6.45, 5.797, 22.569], [6.452, 3.075, 22.769], [2.947, 9.8, 24.157], [2.555, 6.036, 16.316], [8.777, 7.844, 13.797], [2.57, 3.025, 14.216], [4.439, 7.758, 14.77], [8.115, 1.259, 13.78], [0.934, 0.406, 16.914], [5.15, 6.273, 18.332], [4.027, 10.023, 14.026], [9.2, 5.473, 12.94], [1.046, 3.339, 16.31], [7.505, 4.531, 19.066], [6.183, 3.63, 14.203], [3.429, 3.941, 17.367], [10.493, 2.241, 14.244], [4.872, 0.536, 17.471], [10.476, 6.045, 18.562], [0.752, 4.784, 13.95], [9.168, 4.243, 17.156], [6.17, 0.912, 15.592], [3.086, 6.086, 13.911]]}, "structure_after_r2SCAN": {"cell_angstrom": [10.5, 10.5, 30.0], "elements": "O O O O O O O O O O Si O O Si O Si O Si Si Si O O Si O Si Si O O O O O O O O O Si Si Si Si O O O O Si Si Si Si O O O O O O Si O Si Si Si O Si Si O O O Si O O O O O O O Hf O O Hf O O O Hf Hf O Hf O Hf Hf Hf Hf O Hf O O Hf O O O Hf Hf Hf O O O O O O O O O O O O Hf Hf O Hf Hf O O O Hf O O Hf O O O O O Hf O O O O O O Hf O O Hf O O O O Hf O O O O O Ac O Ac Ac O O Y Ac O Y O O Ac O Ac", "tags": "00000010100110011001011100111000000101111111001101010010101110101011111111121122221111221121212211222221111222121122121111112121212212212211222211111111111111111111", "positions_angstrom": [[5.554, 1.892, 6.39], [6.562, 4.452, 5.882], [10.26, 9.547, 7.827], [0.335, 1.472, 8.946], [4.855, 10.169, 7.754], [3.696, 0.195, 5.414], [9.354, 2.355, 11.701], [0.95, 10.071, 5.5], [2.067, 8.98, 12.55], [6.982, 8.707, 7.855], [5.445, 3.518, 6.684], [4.832, 5.004, 15.404], [4.581, 1.958, 13.02], [2.313, 3.588, 6.318], [0.058, 5.784, 8.093], [3.63, 6.657, 9.608], [3.056, 0.316, 15.576], [0.138, 5.9, 6.478], [1.889, 1.726, 8.55], [0.977, 3.349, 14.592], [4.656, 7.613, 8.659], [2.037, 6.918, 9.48], [7.346, 0.196, 14.717], [7.957, 3.644, 9.726], [2.177, 0.62, 5.874], [10.296, 10.442, 9.156], [7.255, 3.763, 12.207], [8.514, 10.064, 15.605], [8.049, 9.449, 11.613], [8.821, 9.131, 5.797], [3.919, 3.954, 6.226], [5.776, 3.847, 8.274], [0.394, 7.495, 6.129], [2.238, 0.575, 7.482], [6.264, 9.827, 5.614], [7.544, 8.5, 12.796], [7.304, 8.705, 6.242], [3.079, 2.372, 12.711], [0.655, 5.914, 9.629], [10.176, 6.297, 10.815], [8.705, 10.563, 9.463], [6.317, 5.658, 10.248], [10.337, 0.066, 12.736], [2.726, 3.822, 10.143], [7.601, 5.665, 6.324], [6.919, 4.729, 9.078], [7.453, 10.392, 10.455], [6.669, 7.273, 12.213], [7.612, 5.646, 7.946], [2.962, 3.697, 11.762], [9.173, 5.46, 5.878], [7.026, 1.394, 10.887], [2.057, 3.175, 7.865], [10.387, 9.056, 6.285], [0.759, 9.94, 10.382], [5.102, 0.3, 6.27], [5.606, 6.204, 11.598], [5.566, 8.991, 8.62], [3.724, 4.994, 9.534], [1.22, 10.182, 11.948], [7.856, 2.784, 11.109], [7.103, 7.134, 5.787], [6.667, 9.483, 13.765], [1.957, 2.213, 5.451], [9.54, 1.433, 13.037], [1.336, 4.87, 5.968], [6.057, 9.634, 10.024], [5.105, 5.227, 12.737], [2.864, 2.185, 9.789], [1.246, 4.423, 10.008], [2.196, 1.056, 12.232], [4.216, 6.993, 11.122], [6.046, 2.629, 19.483], [9.496, 8.281, 17.72], [1.709, 7.88, 18.446], [0.746, 7.028, 22.738], [3.593, 9.576, 19.956], [9.652, 3.458, 19.748], [7.746, 5.663, 24.214], [9.496, 4.364, 23.842], [4.248, 1.779, 22.741], [4.248, 5.66, 24.21], [9.41, 5.352, 20.09], [7.642, 1.74, 20.575], [5.102, 6.931, 16.148], [0.806, 6.864, 16.896], [5.994, 9.612, 23.84], [5.999, 4.367, 23.841], [5.009, 4.265, 20.013], [6.579, 9.791, 20.327], [5.995, 8.14, 22.448], [5.402, 2.64, 17.647], [0.745, 1.778, 22.742], [0.636, 10.262, 19.344], [0.745, 8.468, 24.263], [7.744, 0.41, 24.217], [8.834, 8.013, 15.786], [10.174, 8.525, 19.508], [9.494, 9.614, 23.841], [2.497, 2.889, 22.456], [9.496, 2.89, 22.454], [7.743, 8.469, 24.26], [4.25, 3.22, 24.267], [4.026, 2.098, 20.595], [0.921, 1.84, 20.701], [4.074, 6.534, 20.606], [0.321, 6.944, 20.628], [4.243, 0.41, 24.212], [9.496, 8.139, 22.451], [2.496, 8.141, 22.45], [2.75, 1.276, 18.112], [7.746, 7.028, 22.735], [3.19, 4.352, 20.708], [4.383, 8.65, 17.204], [4.245, 7.028, 22.736], [2.497, 4.364, 23.843], [2.197, 4.487, 19.182], [0.747, 5.659, 24.211], [6.991, 7.338, 16.073], [6.059, 6.036, 19.807], [8.514, 9.686, 19.982], [7.884, 4.125, 14.847], [3.691, 7.898, 18.947], [9.695, 6.176, 15.71], [7.747, 3.221, 24.267], [7.87, 6.696, 20.588], [9.493, 5.611, 22.255], [5.883, 0.529, 19.05], [7.746, 1.777, 22.742], [5.879, 8.131, 19.561], [0.745, 3.217, 24.27], [2.488, 0.362, 22.256], [9.493, 1.542, 17.865], [2.496, 5.613, 22.256], [9.492, 0.361, 22.257], [2.487, 0.712, 19.982], [4.246, 8.468, 24.264], [5.993, 0.362, 22.256], [9.586, 1.44, 19.798], [0.535, 8.462, 15.719], [0.743, 0.409, 24.215], [5.998, 5.612, 22.253], [5.999, 2.89, 22.453], [2.494, 9.615, 23.841], [2.398, 6.042, 16.071], [8.724, 7.846, 13.652], [2.505, 2.937, 14.158], [4.3, 7.711, 14.478], [8.054, 1.218, 13.649], [0.81, 0.239, 16.612], [4.809, 6.172, 18.077], [4.062, 9.976, 13.687], [9.059, 5.432, 13.05], [0.913, 3.359, 16.192], [7.326, 4.509, 19.113], [5.995, 3.579, 14.064], [3.322, 3.93, 17.118], [10.426, 2.164, 14.18], [4.634, 0.432, 17.136], [10.09, 5.768, 18.29], [0.708, 4.69, 13.762], [8.954, 3.933, 17.005], [6.049, 0.855, 15.375], [2.845, 6.14, 13.573]]}, "run_times": ["melt and quench of 2 cells with the learned potential PET-MAD, 64 runs (164 atoms): 2,298 to 8,428 s each on 4 vCPUs (AMD EPYC, Intel Xeon).", "r²SCAN relaxation, 128 runs (164 atoms): 363 to 3,059 s each on 16 vCPUs (AMD EPYC, Intel Xeon).", "HSE06 single point, 4 runs (164 atoms): 1,008 to 1,417 s each on 16 vCPUs (AMD EPYC, Intel Xeon)."]}